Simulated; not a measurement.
{"formula": "TlAlBr4", "space_group": "P2/c", "property": "surface energy and band edges", "of": {"face": "(1 0 -1)", "termination": "Br, with Br at 0.09 Å and Br at 0.77 Å beneath it as cut"}, "method": {"name": "r²SCAN+rVV10 on a slab", "program": "dft"}, "notes": ["The slab is bare and stoichiometric. A learned potential (PET-OMat) chose its cut and starting positions, from which r²SCAN+rVV10 relaxed it.", "The values leave out spin–orbit coupling.", "The remaining notes are on the crystal's structure and ground state.", "Without spin–orbit coupling, the gap in r²SCAN+rVV10 of a halide of Tl or Pb is typically about 10% too narrow.", "With spin–orbit coupling a gap in r²SCAN+rVV10 is usually too narrow, so it needn't be nearer the real one than the gap without."], "caution": "Some of these results are doubtful; see the notes after them.", "structure": {"cell": {"a": 8.583, "b": 7.377, "c": 13.104, "beta": 106.31}, "sites": [["Tl", "2e", 0, 0.1061, 0.25], ["Tl", "2f", 0.5, 0.6372, 0.25], ["Al", "4g", 0.2885, 0.2162, 0.0468], ["Br", "4g", 0.1545, 0.4264, 0.123], ["Br", "4g", 0.2019, 0.2554, 0.864], ["Br", "4g", 0.2168, 0.0704, 0.5892], ["Br", "4g", 0.436, 0.2654, 0.3933]], "relaxed_in": "r²SCAN+rVV10", "starting_structure": "a calculated one from the Materials Project", "slab": {"atoms": 48, "thickness_A": 16.0, "surface_cell": {"a": 7.38, "b": 13.5, "gamma": 90.0}}}, "values": {"surface_energy_J_per_m2": null, "ionisation_energy_eV": null, "electron_affinity_eV": null}, "ground_state": {"method": "r²SCAN+rVV10", "program": "dft", "energy_above_hull_meV_per_atom": 0, "magnetic_order": "none"}, "notes_on_the_results": {"notes": ["More than 3.5 Å below the face, neighbouring atoms move 0.6 Å against each other as the slab relaxes, so it may no longer be a piece of this crystal. So its figures are unreliable, and none is given as a value.", "The cut breaks 6.0 Tl–Br (3.37 to 3.44 Å) bonds per nm², besides 2.0 Tl–Br (3.87 Å) contacts, for the two new faces together."], "on_the_method": {"known_error": "None applies, since it gives no value."}}, "run_times": {"this_property": ["The learned potential PET-OMat, first guess at the structure, which DFT may not use (24 atoms): 10 s on 4 vCPUs (AMD EPYC).", "The learned potential PET-OMat, screening and relaxations of candidate slabs, 3 runs (at most 128 atoms): from 63 s (1 face) to 16 min (15 faces) on 16 vCPUs (AMD EPYC), summing to 20 min.", "r²SCAN+rVV10 relaxation in a fixed cell, 6 runs (6 k-points, cell with vacuum): from 21 s (24 atoms, 6 steps) to 73 s (48 atoms, 7 steps) on 16 vCPUs (AMD EPYC), summing to 4.0 min.", "r²SCAN+rVV10 single point, 10 runs: from 7 s (24 atoms, 18 k-points) to 28 s (48 atoms, 6 k-points, cell with vacuum) on 16 vCPUs (AMD EPYC), summing to 3.0 min.", "r²SCAN+rVV10 single point (24 atoms, 4 k-points, cell with vacuum): 32 s on 4 vCPUs (AMD EPYC).", "r²SCAN+rVV10 single point with band energies, 2 runs (48 atoms, 9 k-points, bands at 20 k-points, cell with vacuum): 67 s to 2.8 min each on 16 vCPUs (AMD EPYC).", "r²SCAN+rVV10 single point with band energies, 2 runs (24 atoms, bands at 1 k-point): 13 s (12 k-points) and 14 s (8 k-points) on 4 vCPUs (AMD EPYC).", "HSE06 single point with band energies (24 atoms, 8 k-points, bands at 1 k-point): 20 s on 32 vCPUs (AMD EPYC).", "HSE06 single point (24 atoms, 4 k-points, cell with vacuum): 29 s on 16 vCPUs (AMD EPYC).", "Together these used 8.7 vCPU-hours.", "These runs were for 4 cuts of its faces together."]}}